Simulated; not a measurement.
{"reaction": "CoCp(CO)(PEt3) → CoCp(CO) + PEt3", "what": "Loss of PEt3 from carbonyl(cyclopentadienyl)(triethylphosphine)cobalt as a neutral molecule, in the gas", "ligands": {"Cp": "cyclopentadienyl", "CO": "carbonyl", "PEt3": "triethylphosphine"}, "about": "Each species is calculated as one uncharged molecule in vacuum, in its lowest form found, whatever its form in a real solid, liquid or vapour. Molecules are chosen to fill series, and some have never been made.", "series": ["Loss of PEt3 from MCp(CO)(PEt3) as a neutral molecule, in the gas", "Loss of L from CoCp(CO)L as a neutral molecule, in the gas"], "method": {"program": "The DFT code, in Gaussian basis sets, with all electrons and scalar relativity (X2C).", "structures": "Shapes, conformers and spins were searched with the learned potential OrbMol-v2. The lowest few of each spin were then relaxed in PBE0-D3(BJ), which also gave the harmonic vibrations. That used x2c-TZVPPall on C and H, and the energies' basis on other atoms.", "energies": "Single points on those structures, each with a search for lower electronic states, in x2c-TZVPPall (quadruple zeta from K on) with added diffuse functions, and with no counterpoise correction. Open shells are unrestricted, and so is a singlet where that lowers it. Each species has the spin that is lowest in ωB97M-V, which is the main method. ωB97M(2) is a double hybrid. Its second-order term can fail badly for a partly filled d shell, above all in the first row.", "CCSD(T)": "On restricted Hartree–Fock orbitals, in x2c-TZVPPall, plus MP2's change on going to x2c-QZVPPall with added diffuse functions. Hf to Hg instead have cc-pwCVTZ-PP and cc-pwCVQZ-PP, with core potentials. The valence is correlated, with any shells just under it, and the rest is frozen. It isn't extrapolated to a complete basis.", "thermal_terms": "An ideal gas at 1 bar, of rigid rotors with PBE0-D3(BJ)'s unscaled harmonic vibrations. The entropy of modes under about 100 cm⁻¹ is damped by Grimme's formula. Only one conformer counts, so entropies and free energies of floppy molecules are rough. All the methods share these terms, and the spin–orbit shift.", "charges_and_bond_orders": "Intrinsic charges and spin populations come from the DFT code's own form of intrinsic atomic orbitals, and bond orders are Wiberg–Mayer indices in similar orbitals.", "spin_orbit_coupling": "Only degenerate radicals' first-order lowering is counted, from their PBE0 orbitals, or for a free atom from the DFT code's built-in PBE atom."}, "check_against_measurements": "On 25 measured binding enthalpies of neutral ligands (mostly CO on transition metals, and amines and ethers on group 13), ωB97M-V is off by a mean of 13 kJ/mol (12%), and misses the marks that were set beforehand. Its changes between like molecules are 52% off, and 23 of the 27 clear ones have the right sign. The other methods' mean errors are PBE0-D3(BJ) 14% (a miss), r²SCAN-D4 17% (a miss), ωB97M(2) 27% (a miss), CCSD(T) 9.9% on 18. CCSD(T)'s leaves out 2 cases with a free Cu atom or opposed spins, withheld by a rule made after this check showed that such values can be far off.", "check_of_the_search": "Of 139 random reactions that were searched again, with 2.5 times the effort and other random starts, 0 of 263 species and 2 of 32 saddles came out over 4 kJ/mol lower. The largest fall in a barrier was 41 kJ/mol (13%). The reaction enthalpies moved by a mean of 0.1 kJ/mol (0.04%). That leaves out 1 whose repeat hadn't ended.", "doubts": ["Some of these results are doubtful; see the notes after them."], "products_less_reactants": {"enthalpy_at_298_K_kJ_per_mol": {"ωB97M-V": 132.3, "PBE0-D3(BJ)": 140.4, "r²SCAN-D4": 185.2, "ωB97M(2)": 322.5, "CCSD(T)": 198.9}, "agreement": "The 5 values agree on its sign. They span 190 kJ/mol, or 144% of ωB97M-V's.", "its_parts_kJ_per_mol": {"ωB97M-V electronic energy": 142.0, "spin–orbit shift": 0.0, "PBE0-D3(BJ) zero-point energy": -10.9, "heating to 298 K": 1.2}, "PBE0-D3(BJ)_entropy_at_298_K_J_per_mol_K": 209, "ωB97M-V_Gibbs_energy_at_1_bar_kJ_per_mol": {"298 K": 70, "500 K": 26, "700 K": -17}, "D3(BJ)_dispersion's_part_of_PBE0's_value_kJ_per_mol": 35.3}, "the_broken_bond_in_PBE0-D3(BJ)": {"ligand": "PEt3", "distances_Å": {"Co–P": 2.121}, "bond_order": 0.64, "relaxed_force_constant_N_per_m": 205, "ligand's_intrinsic_charge_e": 0.3, "ligand's_Bader_charge_e": 0.26, "electronic_energy_to_part_the_unrelaxed_fragments_kJ_per_mol": 176, "their_relaxation_afterwards_kJ_per_mol": {"the rest": -23, "the ligand": -3}}, "ceilings_on_the_rate": {"method": "A rough ceiling, as no path was searched: the equilibrium constant, times the rate at which the two products would rejoin if every collision of hard spheres 5 Å across did so, and at most kT/h. A barrier to rejoining, a change of spin or the need to line up makes the real rate lower, perhaps by powers of ten. It's the forward rate alone, in the high-pressure limit, so a small molecule at a reactor's pressure can be far slower, and a surface far faster. The rates aren't checked against measurements, and an error of 10 kJ/mol changes one 8-fold at 300 °C. The methods share their entropies, whose error can be tenfold too, and isn't in the spread.", "200 °C": {"log10_of_the_rate_per_s": {"ωB97M-V": 6.1, "PBE0-D3(BJ)": 5.2, "r²SCAN-D4": 0.3, "ωB97M(2)": -14.8, "CCSD(T)": -1.2}, "spread_across_methods_in_powers_of_ten": 21.0, "in_ωB97M-V": {"set_by": "the products' parting", "ΔH_kJ_per_mol": 131, "log10_of_the_prefactor_of_exp(−ΔH/RT)_per_s": 20.6}}, "300 °C": {"log10_of_the_rate_per_s": {"ωB97M-V": 8.7, "PBE0-D3(BJ)": 8.0, "r²SCAN-D4": 3.9, "ωB97M(2)": -8.6, "CCSD(T)": 2.6}, "spread_across_methods_in_powers_of_ten": 17.3, "in_ωB97M-V": {"set_by": "the products' parting", "ΔH_kJ_per_mol": 129, "log10_of_the_prefactor_of_exp(−ΔH/RT)_per_s": 20.5}}, "400 °C": {"log10_of_the_rate_per_s": {"ωB97M-V": 10.5, "PBE0-D3(BJ)": 9.8, "r²SCAN-D4": 6.4, "ωB97M(2)": -4.3, "CCSD(T)": 5.3}, "spread_across_methods_in_powers_of_ten": 14.8, "in_ωB97M-V": {"set_by": "the products' parting", "ΔH_kJ_per_mol": 128, "log10_of_the_prefactor_of_exp(−ΔH/RT)_per_s": 20.4}}}, "species": [{"species": "CoCp(CO)(PEt3)", "name": "carbonyl(cyclopentadienyl)(triethylphosphine)cobalt", "formula": "C12H20CoOP", "spin": "singlet", "spins_tried": ["singlet", "triplet"], "starts_relaxed": {"by the learned potential": 82, "by DFT, until clearly higher": 4}, "in_PBE0-D3(BJ)": {"bonds_to_the_centre": [{"ligand": "Cp", "count": 1, "binds": "by 5 of its 5 possible donor atoms", "distances_Å": {"Co–C": [2.043, 2.082, 2.083, 2.091, 2.092]}, "sum_of_those_bonds'_orders": 1.07, "ligand's_intrinsic_charge_e": -0.53}, {"ligand": "CO", "count": 1, "distances_Å": {"Co–C": 1.693}, "bond_order": 1.12, "relaxed_force_constant_N_per_m": 397, "ligand's_intrinsic_charge_e": -0.27}, {"ligand": "PEt3", "count": 1, "distances_Å": {"Co–P": 2.121}, "bond_order": 0.64, "relaxed_force_constant_N_per_m": 205, "ligand's_intrinsic_charge_e": 0.3}], "angles_degrees": {"C–Co–Cp": [137], "C–Co–P": [89], "Cp–Co–P": [134]}, "centre's_charge_e": {"intrinsic": 0.5, "Bader": 0.43}, "dipole_moment_D": 3.71, "highest_filled_level_eV": -5.04, "orbital_gap_eV": 4.68, "zero_point_energy_kJ_per_mol": 774.5, "entropy_at_298_K_J_per_mol_K": 566, "strongest_harmonic_infrared_bands_[cm⁻¹,km/mol]": [[771, 63], [818, 73], [2032, 904], [3048, 75], [3123, 98]], "atoms_Å": "Co 0.000 0.000 0.000; C 0.658 -1.264 1.517; C 0.340 -0.008 2.064; C -1.024 0.255 1.750; C -1.567 -0.876 1.073; C -0.522 -1.802 0.905; H 1.619 -1.752 1.566; H 1.010 0.650 2.593; H -1.566 1.152 2.005; H -2.583 -0.983 0.727; H -0.598 -2.762 0.417; C -0.297 1.473 -0.780; O -0.488 2.470 -1.332; C 2.836 -2.717 -2.650; C 2.048 -2.205 -1.456; P 1.153 -0.614 -1.670; C 2.465 0.544 -2.215; C 3.486 0.830 -1.127; C 0.212 -0.850 -3.227; C -0.884 -1.893 -3.098; H 3.606 -2.010 -2.961; H 3.336 -3.655 -2.403; H 2.192 -2.907 -3.510; H 2.701 -2.064 -0.593; H 1.299 -2.937 -1.145; H 2.942 0.156 -3.119; H 1.947 1.464 -2.499; H 4.189 1.602 -1.444; H 2.989 1.171 -0.217; H 4.067 -0.061 -0.876; H 0.902 -1.093 -4.040; H -0.220 0.128 -3.456; H -1.489 -1.940 -4.005; H -1.540 -1.654 -2.259; H -0.471 -2.890 -2.926"}}, {"species": "CoCp(CO)", "name": "carbonyl(cyclopentadienyl)cobalt", "formula": "C6H5CoO", "spin": "triplet", "⟨S²⟩_in_ωB97M-V": 2.032, "spins_tried": ["singlet", "triplet"], "electronic_energies_of_other_low_spins_over_this_one_kJ_per_mol": {"broken-symmetry singlet (a mixture of spins, with ⟨S²⟩ = 0.99 in ωB97M-V)": {"ωB97M-V": 54.7, "PBE0-D3(BJ)": 51.3, "r²SCAN-D4": 46.6, "ωB97M(2)": 26.5}}, "starts_relaxed": {"by the learned potential": 46, "by DFT, until clearly higher": 2}, "in_PBE0-D3(BJ)": {"bonds_to_the_centre": [{"ligand": "Cp", "count": 1, "binds": "by 5 of its 5 possible donor atoms", "distances_Å": {"Co–C": [2.099, 2.143, 2.143, 2.21, 2.21]}, "sum_of_those_bonds'_orders": 0.86, "ligand's_intrinsic_charge_e": -0.66}, {"ligand": "CO", "count": 1, "distances_Å": {"Co–C": 1.77}, "bond_order": 0.97, "relaxed_force_constant_N_per_m": 302, "ligand's_intrinsic_charge_e": -0.18}], "angles_degrees": {"C–Co–Cp": [139]}, "centre's_charge_e": {"intrinsic": 0.84, "Bader": 0.7}, "centre's_intrinsic_spin_population": 1.93, "dipole_moment_D": 1.11, "highest_filled_level_eV": -6.14, "orbital_gap_eV": 4.41, "zero_point_energy_kJ_per_mol": 241.5, "entropy_at_298_K_J_per_mol_K": 366, "strongest_harmonic_infrared_bands_[cm⁻¹,km/mol]": [[529, 24], [806, 78], [815, 26], [1028, 41], [2118, 1135]], "atoms_Å": "Co 0.000 0.000 0.000; C -2.056 0.420 0.051; C -1.774 -0.519 1.085; C -1.314 -1.710 0.483; C -1.310 -1.521 -0.924; C -1.768 -0.213 -1.192; H -2.470 1.408 0.183; H -1.896 -0.351 2.144; H -1.008 -2.604 1.003; H -1.001 -2.246 -1.661; H -1.885 0.229 -2.170; C 1.683 -0.542 -0.069; O 2.734 -0.984 -0.126"}}, {"species": "PEt3", "name": "triethylphosphine", "formula": "C6H15P", "smiles": "CCP(CC)CC", "spin": "singlet"}], "notes_on_the_results": {"doubts": ["ωB97M-V's reaction energy is 67 kJ/mol below CCSD(T)'s 209 (both electronic), so the main value is unsure.", "The reaction energy by ωB97M(2) lies 137 kJ/mol outside the range of ωB97M-V, PBE0-D3(BJ) and r²SCAN-D4. Either side may be wrong, as where one determinant describes a species badly.", "CCSD(T) is unsure for CoCp(CO), whose T1 diagnostic is 0.040."]}, "run_times": ["search over shapes, conformers and spins, with the learned potential OrbMol-v2, 3 runs (13 to 35 atoms): 41 to 1,255 s each on 4 vCPUs (AMD EPYC).", "PBE0-D3(BJ) relaxations and vibrations, in the DFT code (35 atoms): 1,754 s on 16 vCPUs (AMD EPYC).", "single points in four functionals, with PBE0's charges and bond orders, in the DFT code (35 atoms): 1,131 s on 16 vCPUs (Intel Xeon).", "PBE0-D3(BJ) relaxations and vibrations, in the DFT code, 2 runs (13 to 22 atoms): 71 to 352 s each on 8 vCPUs (AMD EPYC).", "single points in four functionals, with PBE0's charges and bond orders, in the DFT code, 3 runs (13 to 22 atoms): 69 to 320 s each on 8 vCPUs (AMD EPYC).", "CCSD(T) in a triple-zeta basis, and MP2 in a quadruple-zeta one, in the DFT code (35 atoms): 217 s on one H100.", "CCSD(T) in a triple-zeta basis, and MP2 in a quadruple-zeta one, in the DFT code, in which at least one calculation stopped for want of memory (13 atoms): 316 s on 16 vCPUs (AMD EPYC).", "CCSD(T) in a triple-zeta basis, and MP2 in a quadruple-zeta one, in the DFT code (13 atoms): 749 s on 32 vCPUs (AMD EPYC).", "CCSD(T) in a triple-zeta basis, and MP2 in a quadruple-zeta one, in the DFT code (22 atoms): 247 s on 16 vCPUs (AMD EPYC).", "PBE0-D3(BJ) single points of the two unrelaxed fragments, in the DFT code (13 atoms): 19 s on 8 vCPUs (AMD EPYC)."]}